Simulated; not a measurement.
{"formula": "FeB", "space_group": "Pnma", "property": "the elastic constants, and the bulk, shear and Young's moduli", "method": {"name": "small strains, starting from the crystal as relaxed in LDA", "program": "our DFT code", "run_in": "LDA", "as_run": ["Our DFT code strained the relaxed crystal, in LDA."], "in_general": "The cell is strained slightly along each independent direction, its atoms are relaxed, and the elastic constants are read from the stresses, in the ground state's own method and magnetic order. The moduli are Hill's means for a dense polycrystal at 0 K. They say how a perfect crystal gives at first, and nothing of when it yields or breaks. Our DFT code, VASP or ABINIT gives the forces and stresses, and our own scripts fit the constants to them. Outside our DFT code they also relax the atoms, and they correct VASP's stress for its cutoff."}, "notes": ["Our DFT code strained the relaxed crystal, in LDA."], "values": {"bulk_modulus_in_GPa": 342, "shear_modulus_in_GPa": 139, "Young's_modulus_in_GPa": 366}, "structure": {"cell": {"a": 5.229, "b": 2.93, "c": 3.919}, "sites": [["Fe", "4c", 0.178, 0.25, 0.122], ["B", "4c", 0.0348, 0.25, 0.6205]], "relaxed_in": "LDA", "starting_structure": "a measured one from the Crystallography Open Database"}, "notes_on_the_results": {"notes": ["Elastic constants in GPa (atoms relaxed under strains of about 2%, x along a and y in the plane of a and b): C₁₁ = 414, C₁₂ = 327, C₁₃ = 224, C₂₂ = 452, C₂₃ = 274, C₃₃ = 582, C₄₄ = 221, C₅₅ = 139, C₆₆ = 224.", "A polycrystal, by Hill's mean: bulk modulus 342 GPa, shear modulus 139 GPa, Young's modulus 366 GPa, Poisson's ratio 0.32."]}, "run_times": {"this_calculation": ["Our DFT code, LDA relaxation in a fixed cell for the elastic constants, 7 runs (8 atoms, 5,083 k-points, spin-polarised): from 29 s (3 steps) to 4.9 min (5 steps) on 16 vCPUs (AMD EPYC), summing to 14 min."]}}